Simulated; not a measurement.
{"film": "Ir", "face": "Ir(211)", "precursor": "Ir(acac)3", "co_reactants": ["N2H4"], "abbreviations": {"Hacac": "acetylacetone (enol), C5H8O2", "acac": "acetylacetonate, C5H7O2"}, "about": "A calculated cycle of thermal atomic layer deposition (ALD), in growth on one face of the film itself, so it says nothing of nucleation on another material. Its values are calculated, and use a measurement only where they say so. The precursor and the process may never have been tried, and volatility wasn't calculated. * marks an adsorbed species, (g) a gas and (s) a solid. Formulas show which atoms are joined, and no multiple bonds.", "caveat": "In rev-vdW-DF2's tests of this slab with Cl, CO and an adatom, a finer k-mesh than the energies' moved an energy of adsorption by up to 0.008 eV (0.4%), a wider cell (where the site was the same) by 0.009 eV (0.5%), and more held layers by 0.02 eV (1.2%), where the percentages are of those energies' mean size.", "series": ["Thermal ALD on Ir(211) with N2H4, in which the metal's precursor changes", "Thermal ALD on Ir(211) from Ir(acac)3, in which the co-reactant changes", "Thermal ALD from Ir(acac)3 and N2H4, in which the film or its face changes"], "conditions": "Ir(acac)3 at 10 Pa for 2 s, then N2H4 at 100 Pa for 10 s, each followed by 5 s in vacuum.", "method": {"slab": "The slab was cut from the crystal at rev-vdW-DF2's lattice (a = 3.859 Å), and is 8.5 Å thick, with its lowest 50% of atoms held. It has (111) terraces three atoms wide, between (100) steps.", "dft": "Plane-wave PAW DFT in our DFT code. Each adsorbed fragment and each step was calculated alone on a slab about 11 to 14 Å wide. Learned potentials proposed poses and paths, and rev-vdW-DF2 gave the structures and the adsorbates' harmonic vibrations. r²SCAN+rVV10, optB88-vdW and RPBE are single points on those. optB88-vdW is close kin to rev-vdW-DF2, so their agreement shows little. RPBE has no dispersion, and can leave a molecule unbound on those structures, which acts as a false barrier to its landing, so its kinetics means little for bulky precursors.", "network": "The steps were listed by rule: the loss of each ligand, the scissions of small fragments, chosen transfers of H and of ligands, and the ways to volatile products. A step outside that list may be faster. A metal complex or silane that any of our cycles doses is taken only in the pose in which it lands, even where a step makes it on the face. Some have a form that is lower by 0.2 to about 2 eV, so such a step can be far too slow. A larger ligand breaks down only by the one or two routes that a rough search with the learned potential PET-MAD found easiest, and takes H in one order. That choice matters: for one Ru precursor, adding other cycles' carbon fragments cut the growth 7 to 600 times, and the precursor's own deposition thousands of times.", "rates": "Harmonic transition-state theory, on the adsorbates' own modes less a saddle's lowest, with those under 50 cm⁻¹ raised to that, and ideal gases with their full entropy. There's no tunnelling, and equivalent paths count once. Diffusion and a molecule's landing in its adsorbed state are assumed to have no barrier. An atom joins or leaves a solid, with no barrier, as a bare adatom. On a flat face a lone one usually lies well above the solid, so the last ligand may leave more easily at a real step or island. A metal atom can also do so with one of the face's O, as at a kink, and in a further run with one halogen. Either can give etching, which may or may not be real. Where DFT's layers of a compound film's own elements, or of Al or Zn, gather into islands, atoms also pass straight between those and the solids, which can speed etching as well as growth, though a step's values are a lone adatom's. Other atoms first have to leave theirs.", "simulation": "Our own mean-field rate equations, with 15 sites a nm² and nothing fitted to measurements, ran from the clean face for up to 100 cycles. Residues can go on building up for thousands, so even a growth that isn't marked as still changing may later fall, or stop. By-products never return, one with a metal, Si or B but no C or H leaves no faster than its vapour pressure in that functional allows (where it isn't also a reactant, and the calculated solids and 100 Pa of O2 can make it up; RPBE's is often many powers of ten above the others', and can give false etching), and the face keeps its structure. In a cycle, residues stay on top and block the face, and a solid that their chemical potentials favour is only noted. The precursor was also run by itself, on the steps that all its cycles on this face share, and once more with its metal's carbides, nitrides, oxides and phosphides free to grow and one atomic layer of the film within reach. Any carbon of its own can also become graphite, with no barrier, in a third such run, and in no other. In those three its own O, and its N except on a nitride, are crowded as its other fragments are. No other solid has a surface of its own, so the model can miss the growth of an oxide that ends a real window. The cycles ended sooner only where they repeated exactly, or were very slow to integrate. Any others are marked as still changing if their deposit varied by over 5% plus 0.005 atoms a nm² in the last 30, unless they swing. A swing's mean can depend on the time steps. Bare foreign adatoms that are under 1e-20 a site name no solid, unless the face also holds islands of them, or bare carbon chains.", "crowding": "A fragment's binding weakens as in DFT's layers of it, or of one with the same two or more atoms other than H, and steeply beyond the densest, which a small cell can make too sharp for a large ligand. Any other, and NH3, is raised by the layer's spreading pressure times its van der Waals footprint, and if it's volatile by at most its binding. Any attraction in DFT's layers is left out, unless single atoms gather into islands. A gas with a calculated vapour pressure counts as volatile above 1e-4 Pa, a sharp switch that can itself start or stop the growth. Only this cycle's own layers lend their curves, so another cycle on this face may crowd the same fragment differently. A molecule that may lie on top of the layer takes almost no room, so one that evaporates slowly can pile up past a layer. A metal complex's saddle is raised as its reactants are, and any other by the mean of its two sides. There are no hydrogen bonds between unlike species, so NH3 and H2O are hindered too much. In 5678 of our rev-vdW-DF2 calculations of a fragment or a saddle in a layer of another, made after this rule was chosen, the mean rise was 0.52 eV, and 0.80 eV by this rule, whose mean error was 0.50 eV (77% of the rises' mean size). 40% of those layers were of O, CO, Cl or F, and 75% on pure metals. A full layer can jam, since a step's products need their whole size in it, which can give a false lack of growth. Growth can be very sensitive to those sizes: making one residue 7% smaller cut one cycle's a hundredfold, and giving fragments that differ only in H their own sizes, in place of one, moved some onsets by over 200 K, in several functionals alike. The model also assumes that H crowds only H, that bare metal atoms crowd only each other, that a co-reactant's own O, N, halogen, Si, B, Al or Zn species crowd only each other (but for O beside a halide or oxide precursor), and that all the rest crowd each other. In DFT's layers those groups do crowd each other. The assumption stands in for a real layer's defects and for reactions on top of it, so the groups' amounts can add up to more than a real face holds. One further run has a single group. Where a layer was calculated in two cells, and its lone fragment binds more strongly in the wider one than in the narrower, that gain is left out, as is any smaller repulsion."}, "checks_against_measurements": ["This model missed our pass mark against published processes (70% of each outcome right, and temperatures within 50 K, better than guessing their median and 75% in order). So did an earlier version, whose cases guided its changes. It ran at its own doses, on flat faces, and is fitted to no case, but wasn't built blind to any. Growth counted, self-limited or not, at any temperature that the paper tried, unless one foreign solid stayed favoured. The figures are rev-vdW-DF2's. Its new cases are too few for a pass. Of 6 processes that grew the metal, it grew it in 3, but all of those are just old cases with one more dose. In 6 that grew an oxide or a nitride, it grew no metal, but nothing else either. For 7 precursors, its temperatures of decomposition were a mean 219 K from the published ones (42% of the absolute temperature; +162 K with its sign), or 120 K (23%; +40 K) if their carbon can become graphite, against 85 K for guessing their median. Many of the published ones are only upper bounds, and one is disputed. On the old cases, which are no test of the changes, it grew the metal in 19 of the 24 that did (RPBE in 4, and rev-vdW-DF2 in 2 if every adsorbate crowds every other), and wrongly in 3 of the 11 that didn't. It was off by 78 K (16%; +58 K) in 18 lowest reported temperatures of growth, against 47 K for guessing, and by 267 K (50%; +255 K) in 8 of decomposition, or 126 K (24%; +37 K) with graphite, against 86 K. Temperatures outside 50 to 650 °C count as those ends, and without graphite 9 of the 15 precursors didn't decompose below 650 °C. Most of the processes that grew the metal burn the ligands of Ru, Rh or Ir, and none confirms the model's growth from a chloride, or of a silicide or an aluminide.", "Against the tabulated enthalpies of 26 whole reactions of 12 precursors (halides, carbonyls and RuO₄), for each molecule of precursor, the mean absolute error was 1.57 eV (47% of the mean size) in rev-vdW-DF2, 1.59 (47%) in r²SCAN+rVV10, 1.94 (57%) in optB88-vdW and 1.76 (52%) in RPBE. Every one was too far uphill in every method, so the methods' spread doesn't show this error. VASP repeated three of them in all but RPBE, and was a further 0.05 to 0.36 eV uphill (2% to 13% of the error). In rev-vdW-DF2, 93 differences between them of over 0.3 eV (5.1 on average) were 15% off, and 95% had the right sign. So rev-vdW-DF2 missed our pass mark (0.5 eV and 15%). For 3 that burn two precursors' ligands, the mean absolute error was 5.53 eV (8.9% of the mean size) in rev-vdW-DF2, 4.46 (7.1%) in r²SCAN+rVV10, 5.67 (9.1%) in optB88-vdW and 4.88 (7.8%) in RPBE. So rev-vdW-DF2 missed our pass mark (the same).", "Against 15 barriers of small molecules on Ru, Rh, Ir and NiAl, derived from measurements (three are those of functionals that match molecular beams, one of them RPBE), the mean absolute error was 0.41 eV (46% of the mean size) in rev-vdW-DF2, 0.50 (55%) in r²SCAN+rVV10, 0.35 (39%) in optB88-vdW and 0.16 (18%) in RPBE. On average rev-vdW-DF2 put the 7 from the gas 0.56 eV (77%) too low, the 5 splittings on the surface 0.29 eV (31%) too low and the 3 recombinations 0.28 eV (22%) too high. In rev-vdW-DF2, 29 differences between them of over 0.2 eV (0.87 on average) were 58% off, and 86% had the right sign. So rev-vdW-DF2 missed our pass mark (0.2 eV and 25%, with differences under 50% off and 85% right in sign). RPBE met it. Trends between faces are barely tested. No measured case had a halogen, a precursor or a large ligand, or was on Mo or a silicide.", "Against 9 binding energies of H, O and small molecules on Ru, Rh and Ir, derived from measurements, the mean absolute error was 0.33 eV (29% of the mean size) in rev-vdW-DF2, 0.49 (43%) in r²SCAN+rVV10, 0.33 (29%) in optB88-vdW and 0.29 (25%) in RPBE. In rev-vdW-DF2, all of them were too strong. RPBE's error is mostly that of NH₃ and two alkanes, which it binds too weakly or not at all. In rev-vdW-DF2, 7 differences between them of over 0.2 eV (0.61 on average) were 25% off, and 100% had the right sign. So rev-vdW-DF2 missed our pass mark (0.2 eV and 25%, with differences under 50% off and 85% right in sign). Trends between faces are barely tested. No measured case had a halogen, a precursor or a large ligand, or was on Mo or a compound."], "this_network": {"fragments": 72, "steps": {"with a saddle": 108, "with no saddle on their lowest proposed path": 3, "with an estimated top": 1}, "layers": 17}, "how_steps_are_given": "Each functional's list is the reaction energy and the barrier (electronic, in eV), and log10 of the rate constant per second at 200, 300 and 400 °C. All are for the bare face, and count from reactants that lie apart, so crowding changes them. A rate is the constant times each reactant's coverage, and a landing's is for one site at its dose's pressure. The bonds and the prefactor are rev-vdW-DF2's, and the prefactor goes with the electronic barrier at 300 °C. The lists of fastest steps rank only scissions, chosen transfers and desorption, and not additions or most other reverse steps, which may be faster.", "cycle": {"simulation": "rev-vdW-DF2's at 375 °C", "outcome": "self-limited growth", "its last cycle's balance for each Ir atom, to two figures, without traces but with side reactions, which an endless supply of gas can make huge": "Ir(acac)3(g) + 8.1e+06 N2H4(g) → Ir(s) + 0.29 C2H4(g) + 300 NHNH(g) + 8.1 HCN(g) + 6 CO(g) + 1.6e+07 H2(g) + 8.1e+06 N2(g) + 0.37 CH4(g) + 3500 NH3(g)", "route": "One closed route along that cycle's net flows, for one unit of Ir. Others run beside it, so its net reaction needn't be the balance.", "net": {"reaction": "Ir(acac)3(g) + 9/2 N2H4(g) → Ir(s) + 9 HCN(g) + 6 CO(g) + 15 H2(g)", "electronic energy, and free energy at 200, 300 and 400 °C with each gas at 1 bar, in eV": {"rev-vdW-DF2": [19.59, -1.37, -4.84, -8.34], "r²SCAN+rVV10": [22.15, 1.19, -2.28, -5.78], "optB88-vdW": [18.51, -2.45, -5.92, -9.42], "RPBE": [15.84, -5.12, -8.59, -12.09]}, "agreement": "The functionals agree on the sign at 300 °C, where they differ by up to 6.31 eV, or 117% of its mean size.", "by_other_methods": {"about": "Enthalpy at 298 K, partly from measurement. The gases and the solid's free atoms are in each method, in Gaussians, with rev-vdW-DF2's vibrations. The atoms condense by their elements' measured enthalpies of sublimation (CRC Handbook, 2000), and a compound forms from its elements in rev-vdW-DF2. It has no spin–orbit coupling, whose lowering of a heavy atom would put deposition further downhill. No rate or simulation uses it. Against the tabulated enthalpies of 12 reductions of gaseous halides and oxides by H₂, the mean absolute error was 0.46 eV (20% of the mean size) in ωB97M-V, 0.55 (23%) in ωB97M(2) and 0.35 (15%) in CCSD(T). So ωB97M-V missed our pass mark (0.5 eV and 15%). On the 26 reactions by which the slabs' methods were checked, the mean absolute error was 0.72 eV (21% of the mean size) in ωB97M-V, 0.85 (25%) in ωB97M(2) and 0.32 (9.4%) in CCSD(T). On the 3 that burn ligands, the mean absolute error was 1.68 eV (2.7% of the mean size) in ωB97M-V, 1.68 (2.7%) in ωB97M(2) and 0.32 (2.1%) in CCSD(T) (on the 1 that gave a value). No scored case had Rh or Ir.", "enthalpy_at_25_°C_eV": {"ωB97M-V": 13.67, "ωB97M(2)": 13.1}}}, "doses": [{"dose": "Ir(acac)3", "sum": "Ir(acac)3(g) → Ir(s) + 6 CO(g) + 21/2 H2(g) + 9/2 C2*", "steps": [{"step": "Ir(acac)3(g) → Ir(acac)3*", "rev-vdW-DF2": [-3.22, 0.0, 3.6, 3.5, 3.5], "r²SCAN+rVV10": [-3.99, 0.0, 3.6, 3.5, 3.5], "optB88-vdW": [-3.32, 0.0, 3.6, 3.5, 3.5], "RPBE": [-0.34, 0.0, -1.5, -2.0, -2.4]}, {"step": "Ir(acac)3* → Ir(CH3C(O)CC(CH3)O)(acac)2* + H*", "rev-vdW-DF2": [-1.62, 0.65, 6.8, 7.7, 8.3], "r²SCAN+rVV10": [-1.89, 0.43, 9.2, 9.6, 10.0], "optB88-vdW": [-1.47, 0.77, 5.5, 6.7, 7.4], "RPBE": [-0.4, 1.73, -4.7, -1.8, 0.3], "bonds_at_the_saddle": "C–H 1.43 Å", "log10_prefactor": 13.4}, {"step": "Ir(CH3C(O)CC(CH3)O)(acac)2* → Ir(acac)2* + CH3C(O)CC(CH3)O*", "rev-vdW-DF2": [-2.15, 0.33, 10.1, 10.6, 10.9], "r²SCAN+rVV10": [-2.28, 0.32, 10.2, 10.7, 11.0], "optB88-vdW": [-1.93, 0.43, 9.0, 9.7, 10.2], "RPBE": [-2.61, 0.32, 10.1, 10.6, 11.0], "bonds_at_the_saddle": "Ir–O 3.10 Å", "log10_prefactor": 13.5}, {"step": "Ir(acac)2* → Ir(acac)* + acac*", "rev-vdW-DF2": [-0.45, 0.56, 7.2, 8.2, 9.0], "r²SCAN+rVV10": [-0.45, 0.6, 6.7, 7.8, 8.6], "optB88-vdW": [-0.4, 0.45, 8.3, 9.2, 9.8], "RPBE": [-0.79, 0.57, 7.0, 8.1, 8.8], "bonds_at_the_saddle": "Ir–O 3.47 Å", "log10_prefactor": 13.1}, {"step": "Ir(acac)* → Ir(CH3C(O)CC(CH3)O)* + H*", "rev-vdW-DF2": [-0.35, 0.76, 6.5, 7.7, 8.6], "r²SCAN+rVV10": [-0.42, 0.81, 5.9, 7.3, 8.2], "optB88-vdW": [-0.22, 0.8, 6.1, 7.4, 8.3], "RPBE": [-0.04, 0.56, 8.6, 9.5, 10.1], "bonds_at_the_saddle": "C–H 1.51 Å", "log10_prefactor": 14.4}, {"step": "Ir(CH3C(O)CC(CH3)O)* → Ir* + CH3C(O)CC(CH3)O*", "note": "Its lowest proposed path only rose, with no saddle, so the barrier is a lower bound for that path.", "rev-vdW-DF2": [-0.19, 0.52, 6.5, 7.5, 8.3], "r²SCAN+rVV10": [-0.13, 0.63, 5.4, 6.6, 7.5], "optB88-vdW": [-0.3, 0.39, 7.9, 8.7, 9.3], "RPBE": [-0.65, 0.05, 11.5, 11.7, 11.8], "log10_prefactor": 12.2}, {"step": "acac* → CH3C(O)CC(CH3)O* + H*", "rev-vdW-DF2": [-0.38, 0.55, 8.3, 9.2, 9.8], "r²SCAN+rVV10": [-0.44, 0.57, 8.1, 9.0, 9.7], "optB88-vdW": [-0.37, 0.57, 8.2, 9.1, 9.7], "RPBE": [-0.48, 0.51, 8.8, 9.6, 10.1], "bonds_at_the_saddle": "C–H 1.49 Å", "log10_prefactor": 14.1}, {"step": "CH3C(O)CC(CH3)O* → CH3C(O)CC(CH2)O* + H*", "times": "3", "rev-vdW-DF2": [-0.12, 0.86, 4.5, 5.8, 6.7], "r²SCAN+rVV10": [-0.32, 0.89, 4.1, 5.5, 6.5], "optB88-vdW": [0.01, 0.89, 4.2, 5.6, 6.6], "RPBE": [0.61, 1.15, 1.4, 3.2, 4.6], "bonds_at_the_saddle": "C–H 1.93 Å", "log10_prefactor": 13.4}, {"step": "CH3C(O)CC(CH2)O* → CH3C(O)CC(CH)O* + H*", "times": "3", "rev-vdW-DF2": [-0.3, 0.63, 7.4, 8.3, 9.0], "r²SCAN+rVV10": [-0.48, 0.54, 8.4, 9.1, 9.7], "optB88-vdW": [-0.16, 0.77, 5.9, 7.1, 8.0], "RPBE": [-0.13, 0.81, 5.5, 6.8, 7.7], "bonds_at_the_saddle": "C–H 1.43 Å", "log10_prefactor": 13.9}, {"step": "CH3C(O)CC(CH)O* → CH2C(O)CC(CH)O* + H*", "times": "3", "rev-vdW-DF2": [-0.44, 0.71, 6.0, 7.1, 7.9], "r²SCAN+rVV10": [-0.49, 0.65, 6.6, 7.6, 8.3], "optB88-vdW": [-0.41, 0.79, 5.1, 6.3, 7.2], "RPBE": [-0.4, 0.91, 3.8, 5.3, 6.3], "bonds_at_the_saddle": "C–H 1.37 Å", "log10_prefactor": 13.3}, {"step": "CH2C(O)CC(CH)O* → CH2C(O)CCO* + CH*", "times": "3", "rev-vdW-DF2": [-0.09, 1.33, 0.4, 2.8, 4.5], "r²SCAN+rVV10": [-0.07, 1.38, -0.2, 2.3, 4.1], "optB88-vdW": [-0.05, 1.35, 0.2, 2.6, 4.3], "RPBE": [-0.26, 1.31, 0.6, 3.0, 4.6], "bonds_at_the_saddle": "C–C 2.25 Å", "log10_prefactor": 14.5}, {"step": "CH2C(O)CCO* → CHC(O)CCO* + H*", "times": "3", "rev-vdW-DF2": [-0.11, 0.64, 8.2, 9.2, 9.9], "r²SCAN+rVV10": [-0.22, 0.67, 7.8, 8.9, 9.6], "optB88-vdW": [-0.02, 0.67, 7.8, 8.9, 9.6], "RPBE": [-0.21, 0.47, 10.0, 10.7, 11.2], "bonds_at_the_saddle": "C–H 1.48 Å", "log10_prefactor": 14.8}, {"step": "CHC(O)CCO* → CHC(C)O* + CO*", "times": "3", "rev-vdW-DF2": [-1.73, 0.51, 8.3, 9.2, 9.9], "r²SCAN+rVV10": [-1.87, 0.59, 7.5, 8.5, 9.3], "optB88-vdW": [-1.75, 0.46, 8.8, 9.6, 10.2], "RPBE": [-2.02, 0.45, 9.0, 9.8, 10.3], "bonds_at_the_saddle": "C–C 1.93 Å", "log10_prefactor": 13.7}, {"step": "CHC(C)O* → CCO* + CH*", "times": "3", "rev-vdW-DF2": [-0.02, 0.92, 4.3, 5.9, 7.1], "r²SCAN+rVV10": [-0.06, 0.97, 3.8, 5.5, 6.7], "optB88-vdW": [0.04, 0.9, 4.4, 6.1, 7.2], "RPBE": [0.0, 0.91, 4.3, 5.9, 7.1], "bonds_at_the_saddle": "C–C 2.20 Å", "log10_prefactor": 14.0}, {"step": "CCO* → CO* + C*", "times": "3", "rev-vdW-DF2": [-1.06, 0.35, 9.6, 10.2, 10.7], "r²SCAN+rVV10": [-1.23, 0.32, 9.9, 10.5, 10.9], "optB88-vdW": [-1.14, 0.31, 10.0, 10.6, 11.0], "RPBE": [-1.28, 0.14, 11.8, 12.0, 12.2], "bonds_at_the_saddle": "C–C 1.76 Å", "log10_prefactor": 13.3}, {"step": "CO* → CO(g)", "times": "6", "rev-vdW-DF2": [2.45, 2.45, -9.7, -5.3, -2.3], "r²SCAN+rVV10": [2.71, 2.71, -12.5, -7.6, -4.2], "optB88-vdW": [2.4, 2.4, -9.1, -4.8, -1.9], "RPBE": [2.14, 2.14, -6.4, -2.6, 0.1], "log10_prefactor": 16.2}, {"step": "CH* → C* + H*", "times": "3/2", "rev-vdW-DF2": [0.05, 0.94, 4.4, 6.0, 7.1], "r²SCAN+rVV10": [-0.08, 0.89, 4.9, 6.4, 7.4], "optB88-vdW": [0.09, 0.99, 3.9, 5.5, 6.7], "RPBE": [0.12, 0.99, 3.9, 5.5, 6.7], "bonds_at_the_saddle": "C–H 1.51 Å", "log10_prefactor": 14.2}, {"step": "CH* + C* → CHC*", "times": "9/2", "rev-vdW-DF2": [-0.23, 1.12, 1.4, 3.5, 4.9], "r²SCAN+rVV10": [-0.16, 1.18, 0.8, 3.0, 4.5], "optB88-vdW": [-0.19, 1.12, 1.4, 3.4, 4.9], "RPBE": [-0.15, 1.17, 0.9, 3.0, 4.5], "bonds_at_the_saddle": "C–C 2.28 Å", "log10_prefactor": 13.3}, {"step": "CHC* → C2* + H*", "times": "9/2", "rev-vdW-DF2": [0.2, 1.07, 3.0, 4.9, 6.1], "r²SCAN+rVV10": [0.09, 1.04, 3.3, 5.1, 6.3], "optB88-vdW": [0.26, 1.13, 2.4, 4.3, 5.7], "RPBE": [0.26, 1.14, 2.4, 4.3, 5.6], "bonds_at_the_saddle": "C–H 1.53 Å", "log10_prefactor": 14.3}, {"step": "2 H* → H2*, with no saddle by assumption", "times": "21/2", "note": "Many starts of H2* fell apart as they relaxed on the learned potential PET-MAD, so the simulation lets it split and rejoin with no saddle, beside any path that has one. DFT didn't test that.", "reaction_energy_eV": {"rev-vdW-DF2": 1.48, "r²SCAN+rVV10": 1.76, "optB88-vdW": 1.35, "RPBE": 1.31}}, {"step": "H2* → H2(g)", "times": "21/2", "rev-vdW-DF2": [0.06, 0.06, 11.6, 11.6, 11.5], "r²SCAN+rVV10": [0.07, 0.07, 11.5, 11.5, 11.4], "optB88-vdW": [0.07, 0.07, 11.4, 11.4, 11.4], "RPBE": [-0.02, 0.0, 12.4, 12.2, 12.1], "log10_prefactor": 12.1}, {"step": "Ir* → Ir(s)", "reaction_energy_eV": {"rev-vdW-DF2": -0.52, "r²SCAN+rVV10": -0.51, "optB88-vdW": -0.49, "RPBE": -0.47}}]}, {"dose": "N2H4", "sum": "9/2 N2H4(g) + 9/2 C2* → 9 HCN(g) + 9/2 H2(g)", "steps": [{"step": "N2H4(g) → N2H4*", "times": "9/2", "rev-vdW-DF2": [-2.08, 0.0, 5.2, 5.1, 5.1], "r²SCAN+rVV10": [-2.34, 0.0, 5.2, 5.1, 5.1], "optB88-vdW": [-2.02, 0.0, 5.2, 5.1, 5.1], "RPBE": [-1.23, 0.0, 5.2, 5.1, 5.1]}, {"step": "N2H4* → 2 NH2*", "times": "9/2", "rev-vdW-DF2": [-2.42, 0.19, 12.2, 12.4, 12.6], "r²SCAN+rVV10": [-2.56, 0.28, 11.3, 11.7, 12.0], "optB88-vdW": [-2.44, 0.16, 12.6, 12.8, 12.9], "RPBE": [-2.45, 0.14, 12.8, 12.9, 13.1], "bonds_at_the_saddle": "N–N 1.78 Å", "log10_prefactor": 14.1}, {"step": "NH2* → NH* + H*", "times": "9", "rev-vdW-DF2": [0.11, 1.38, 0.6, 2.8, 4.4], "r²SCAN+rVV10": [0.07, 1.41, 0.3, 2.5, 4.1], "optB88-vdW": [0.14, 1.44, -0.1, 2.2, 3.9], "RPBE": [0.14, 1.51, -0.8, 1.6, 3.4], "bonds_at_the_saddle": "N–H 1.48 Å", "log10_prefactor": 14.9}, {"step": "NH* → H* + N*", "times": "9", "rev-vdW-DF2": [-0.14, 1.17, 2.2, 4.1, 5.4], "r²SCAN+rVV10": [-0.24, 1.15, 2.4, 4.2, 5.5], "optB88-vdW": [-0.11, 1.23, 1.5, 3.5, 4.9], "RPBE": [-0.13, 1.27, 1.0, 3.1, 4.6], "bonds_at_the_saddle": "N–H 1.41 Å", "log10_prefactor": 14.3}, {"step": "C2* + H* → CHC*", "times": "9/2", "rev-vdW-DF2": [-0.2, 0.87, 3.8, 5.4, 6.6], "r²SCAN+rVV10": [-0.09, 0.95, 2.9, 4.7, 6.0], "optB88-vdW": [-0.26, 0.87, 3.8, 5.4, 6.6], "RPBE": [-0.26, 0.87, 3.8, 5.4, 6.6], "bonds_at_the_saddle": "C–H 1.53 Å", "log10_prefactor": 13.1}, {"step": "CHC* → CH* + C*", "times": "9/2", "rev-vdW-DF2": [0.23, 1.35, -0.8, 1.7, 3.4], "r²SCAN+rVV10": [0.16, 1.33, -0.7, 1.8, 3.5], "optB88-vdW": [0.19, 1.31, -0.4, 1.9, 3.6], "RPBE": [0.15, 1.32, -0.5, 1.9, 3.6], "bonds_at_the_saddle": "C–C 2.28 Å", "log10_prefactor": 13.5}, {"step": "CH* → C* + H*", "times": "9/2", "values": "as above"}, {"step": "C* + N* → CN*", "times": "9", "rev-vdW-DF2": [0.1, 1.28, -0.5, 1.8, 3.5], "r²SCAN+rVV10": [0.18, 1.38, -1.7, 0.9, 2.7], "optB88-vdW": [0.16, 1.32, -1.0, 1.5, 3.2], "RPBE": [0.27, 1.41, -1.9, 0.7, 2.5], "bonds_at_the_saddle": "C–N 2.09 Å", "log10_prefactor": 13.1}, {"step": "CN* + H* → HCN*", "times": "9", "rev-vdW-DF2": [0.4, 0.92, 3.3, 5.0, 6.3], "r²SCAN+rVV10": [0.54, 0.98, 2.7, 4.5, 5.8], "optB88-vdW": [0.24, 0.92, 3.3, 5.0, 6.2], "RPBE": [0.12, 0.92, 3.3, 5.0, 6.2], "bonds_at_the_saddle": "C–H 1.49 Å", "log10_prefactor": 13.1}, {"step": "HCN* → HCN(g)", "times": "9", "rev-vdW-DF2": [2.01, 2.01, -4.5, -0.9, 1.6], "r²SCAN+rVV10": [2.27, 2.27, -7.3, -3.2, -0.4], "optB88-vdW": [1.92, 1.92, -3.6, -0.1, 2.3], "RPBE": [1.42, 1.42, 1.8, 4.3, 6.0], "log10_prefactor": 16.7}, {"step": "2 H* → H2*, with no saddle by assumption", "times": "9/2", "values": "as above"}, {"step": "H2* → H2(g)", "times": "9/2", "values": "as above"}]}]}, "competing_reactions": {"fastest_steps_of_each_reactant_and_ligand": {"Ir(acac)3*": [{"step": "Ir(acac)3* → Ir(CH3C(O)CC(CH3)O)(acac)2* + H*", "values": "as above"}, {"step": "Ir(acac)3* → Ir(acac)2* + acac*", "note": "Its top is the highest of several saddles.", "rev-vdW-DF2": [-3.38, 1.22, 1.1, 3.3, 4.9], "r²SCAN+rVV10": [-3.73, 1.22, 1.1, 3.3, 4.9], "optB88-vdW": [-3.03, 1.21, 1.3, 3.4, 4.9], "RPBE": [-2.54, 1.51, -2.0, 0.7, 2.7], "bonds_at_the_saddle": "Ir–O 2.03 Å", "log10_prefactor": 14.0}, {"step": "Ir(acac)3* + H* → Ir(acac)2* + Hacac*", "note": "Its top isn't a converged saddle, but is held where a learned potential's was.", "rev-vdW-DF2": [-2.79, 2.12, -7.9, -4.0, -1.3], "r²SCAN+rVV10": [-3.06, 2.26, -9.3, -5.2, -2.3], "optB88-vdW": [-2.45, 2.12, -7.8, -3.9, -1.2], "RPBE": [-1.86, 2.52, -12.1, -7.5, -4.3], "log10_prefactor": 14.7}, {"step": "Ir(acac)3* → Ir(acac)3(g)", "rev-vdW-DF2": [3.22, 3.22, -12.7, -6.7, -2.6], "r²SCAN+rVV10": [3.99, 3.99, -20.8, -13.5, -8.3], "optB88-vdW": [3.32, 3.32, -13.8, -7.6, -3.3], "RPBE": [0.34, 0.34, 13.0, 13.1, 13.1], "log10_prefactor": 21.6}], "N2H4*": [{"step": "N2H4* → 2 NH2*", "values": "as above"}, {"step": "N2H4* → NH2NH* + H*", "rev-vdW-DF2": [-0.53, 0.66, 7.7, 8.6, 9.3], "r²SCAN+rVV10": [-0.63, 0.7, 7.3, 8.3, 9.0], "optB88-vdW": [-0.48, 0.7, 7.3, 8.3, 9.0], "RPBE": [-0.38, 0.75, 6.7, 7.8, 8.6], "bonds_at_the_saddle": "N–H 1.50 Å", "log10_prefactor": 14.4}, {"step": "acac* + N2H4* → Hacac* + NH2NH*", "rev-vdW-DF2": [0.07, 1.1, 2.8, 4.7, 6.0], "r²SCAN+rVV10": [0.03, 1.26, 1.2, 3.3, 4.9], "optB88-vdW": [0.1, 0.98, 4.1, 5.8, 7.0], "RPBE": [0.29, 0.95, 4.4, 6.0, 7.1], "bonds_at_the_saddle": "N–H 1.40 Å, O–H 1.13 Å", "log10_prefactor": 14.4}, {"step": "N2H4* → N2H4(g)", "rev-vdW-DF2": [2.08, 2.08, -4.2, -0.5, 2.0], "r²SCAN+rVV10": [2.34, 2.34, -6.9, -2.8, 0.1], "optB88-vdW": [2.02, 2.02, -3.5, 0.1, 2.5], "RPBE": [1.23, 1.23, 4.9, 7.0, 8.4], "log10_prefactor": 17.8}], "acac*": [{"step": "acac* → CH3C(O)CC(CH3)O* + H*", "values": "as above"}, {"step": "acac* → CH3C(CH)O* + CH3CO*", "rev-vdW-DF2": [-0.55, 0.65, 6.5, 7.7, 8.5], "r²SCAN+rVV10": [-0.6, 0.68, 6.2, 7.4, 8.3], "optB88-vdW": [-0.56, 0.64, 6.7, 7.8, 8.6], "RPBE": [-0.72, 0.66, 6.5, 7.6, 8.5], "bonds_at_the_saddle": "C–C 2.10 Å", "log10_prefactor": 13.4}, {"step": "acac* + N2H4* → Hacac* + NH2NH*", "values": "as above"}]}, "the_precursor_alone": {"about": "One dose and purge of the precursor on the clean face at 400 °C, in rev-vdW-DF2's simulation.", "gases_given_off_less_taken_up_per_nm2": {"H2(g)": 8.7, "CO(g)": 5.0, "Ir(acac)3(g)": -0.83}, "left_on_each_nm2": {"C2*": 3.7}, "one_of_its_routes": "Ir(acac)3(g) → Ir(s) + 6 CO(g) + 21/2 H2(g) + 9/2 C2*", "steps": [{"step": "Ir(acac)3(g) → Ir(acac)3*", "values": "as above"}, {"step": "Ir(acac)3* → Ir(CH3C(O)CC(CH3)O)(acac)2* + H*", "values": "as above"}, {"step": "Ir(CH3C(O)CC(CH3)O)(acac)2* → Ir(acac)2* + CH3C(O)CC(CH3)O*", "values": "as above"}, {"step": "Ir(acac)2* → Ir(acac)* + acac*", "values": "as above"}, {"step": "Ir(acac)* → Ir(CH3C(O)CC(CH3)O)* + H*", "values": "as above"}, {"step": "Ir(CH3C(O)CC(CH3)O)* → Ir* + CH3C(O)CC(CH3)O*", "values": "as above"}, {"step": "acac* → CH3C(O)CC(CH3)O* + H*", "values": "as above"}, {"step": "CH3C(O)CC(CH3)O* → CH3C(O)CC(CH2)O* + H*", "times": "3", "values": "as above"}, {"step": "CH3C(O)CC(CH2)O* → CH3C(O)CC(CH)O* + H*", "times": "3", "values": "as above"}, {"step": "CH3C(O)CC(CH)O* → CH2C(O)CC(CH)O* + H*", "times": "3", "values": "as above"}, {"step": "CH2C(O)CC(CH)O* → CH2C(O)CCO* + CH*", "times": "3", "values": "as above"}, {"step": "CH2C(O)CCO* → CHC(O)CCO* + H*", "times": "3", "values": "as above"}, {"step": "CHC(O)CCO* → CHC(C)O* + CO*", "times": "3", "values": "as above"}, {"step": "CHC(C)O* → CCO* + CH*", "times": "3", "values": "as above"}, {"step": "CCO* → CO* + C*", "times": "3", "values": "as above"}, {"step": "CO* → CO(g)", "times": "6", "values": "as above"}, {"step": "CH* → C* + H*", "times": "3/2", "values": "as above"}, {"step": "CH* + C* → CHC*", "times": "9/2", "values": "as above"}, {"step": "CHC* → C2* + H*", "times": "9/2", "values": "as above"}, {"step": "2 H* → H2*, with no saddle by assumption", "times": "21/2", "values": "as above"}, {"step": "H2* → H2(g)", "times": "21/2", "values": "as above"}, {"step": "Ir* → Ir(s)", "values": "as above"}]}, "by_thermodynamics": {"about": "Each reactant's most favourable overall reaction by itself or with the film, whatever its rate, among the calculated solids and this network's gases, by rev-vdW-DF2's free energy at 300 °C.", "Ir(acac)3": {"reaction": "Ir(acac)3(g) → Ir(s) + 27/4 C(s) + 3 CO2(g) + 21/4 CH4(g)", "electronic energy, and free energy at 200, 300 and 400 °C with each gas at 1 bar, in eV": {"rev-vdW-DF2": [-4.68, -9.81, -10.78, -11.72], "r²SCAN+rVV10": [-4.52, -9.65, -10.61, -11.55], "optB88-vdW": [-4.56, -9.69, -10.65, -11.59], "RPBE": [-5.51, -10.64, -11.61, -12.55]}, "agreement": "The functionals agree on the sign at 300 °C, where they differ by up to 1.00 eV, or 9% of its mean size."}, "N2H4": {"reaction": "N2H4(g) → 2 H2(g) + N2(g)", "electronic energy, and free energy at 200, 300 and 400 °C with each gas at 1 bar, in eV": {"rev-vdW-DF2": [-0.21, -1.88, -2.13, -2.38], "r²SCAN+rVV10": [-0.06, -1.73, -1.98, -2.23], "optB88-vdW": [-0.34, -2.0, -2.25, -2.51], "RPBE": [-0.4, -2.07, -2.32, -2.57]}, "agreement": "The functionals agree on the sign at 300 °C, where they differ by up to 0.34 eV, or 16% of its mean size."}}, "decomposition_in_the_gas": {"method": "Single points in Gaussian bases in our DFT code, on PBE0-D3(BJ) structures, for the single steps that a search with the learned potential OrbMol-v2 found likeliest. Saddles have transition-state theory's rates, and bonds that break without one a ceiling, from rejoining at every collision. The rates are for 10 Pa of the vapour in 100 Pa of N2, and are forward ones alone, so less is lost where the products rejoin. Surfaces, chains and routes of several steps aren't counted, and can be far faster. Against 5 measured rates of silanes' and aluminium alkyls' eliminations at high pressure, the rates were off by a mean factor of 18.1 in ωB97M-V, 19.8 in PBE0-D3(BJ) and 86.0 in r²SCAN-D4. As free-energy barriers, in ωB97M-V, 8 differences between them of over 0.2 eV (0.68 on average) were 29% off, and 100% had the right sign. So ωB97M-V missed our pass mark (tenfold, with differences under 50% off and 85% right in sign). No transition metal's rate was checked, nor the slowing at low pressure. These rates aren't in the simulation.", "Ir(acac)3": {"fastest_at_400_°C": "Ir(acac)3 → Ir(acac)2 + acac", "log10 of a ceiling on the calculated channels' forward rate per second at 200, 300 and 400 °C": {"ωB97M-V": [-12.3, -6.2, -2.0], "PBE0-D3(BJ)": [-11.5, -5.6, -1.4], "r²SCAN-D4": [-12.6, -6.5, -2.2], "ωB97M(2)": [-14.3, -7.9, -3.4]}}, "N2H4": {"fastest_at_400_°C": "N2H4 → 2 NH2", "doubts": ["The total lacks N2H4 → NHNH + H2, which has no rate but may be faster."], "log10 of a ceiling on the calculated channels' forward rate per second at 200, 300 and 400 °C": {"ωB97M-V": [-16.7, -11.6, -8.0], "PBE0-D3(BJ)": [-16.1, -11.1, -7.6], "r²SCAN-D4": [-13.5, -9.0, -5.9], "ωB97M(2)": [-16.8, -11.7, -8.1], "CCSD(T)": [-15.6, -10.7, -7.3]}}}}, "simulated_growth": {"about": "Simulated every 25 °C. Growth is the metal's atoms a nm² in the last cycle, and counts from 0.15. It's unlimited, as in chemical vapour deposition, if it's over 30 or if a dose of the precursor by itself still deposits over a quarter as much after 200 to 1,900 s of it, on the shared steps, which lack any traps or routes that this cycle's add. That deposit may then still be changing, by tenfold or more. What one reactant deposits otherwise is named at about that share, and etching is a net loss of the metal. Such rates assume an endless supply of gas. Self-limited growth needn't be saturated, since the cycle may clear the residues that stop a reactant by itself. A window is where growth is self-limited, the metal's share of the deposit is within 9 at.% of the film's, the precursor doesn't go on depositing with its residues, and no foreign solid is named. One is named only if it's favoured at the end of every dose (in unlimited growth, of the precursor's), among the elements and the incomplete set of compounds, nearly all binary, that were calculated. The face also has to hold over one atom a nm² of each of its foreign elements, even if only in whole ligands, so a solid may be favoured within a window too. Of several, the one that gains most for each of its atoms is named, though another may be more stable. Where the cycles swing, and no solid passes that test in all of them, one that passes it in over half of them is named. All four functionals put every checked deposition from a halide, a carbonyl or RuO4 too far uphill, by about half of its enthalpy's mean size, so a lack of growth, or etching, may be false even where they agree.", "doubt": "In the model all sites are alike, and each fragment and top has the best place that was found, so on this face every site can act as the step's edge, and the terraces have no paths of their own. The precursor's carbon has no sink in the model's main runs, so any that stays shuts the face, and limits the growth by assumption. A lack of deposition by the precursor alone, or a window's upper end, is therefore no sign that it's stable. In the other limit, if its carbon can also become graphite with no barrier, which may be too easy, the precursor alone first goes on depositing at 250 °C in rev-vdW-DF2. Only bare C atoms and chains become graphite, so any other fragments can jam the face, and delay that by over 100 K.", "rev-vdW-DF2": {"outcomes": {"50 to 275 °C": "no growth of Ir, with solid C favoured", "300 °C": "self-limited growth, with solid C favoured", "325 to 650 °C": "self-limited growth"}, "°C": [100, 150, 200, 250, 300, 350, 400], "Ir in a cycle": [0, 0, 0.0072, 0.053, 0.27, 0.71, 0.81], "Ir from the precursor alone, with no sink for its carbon": [0, 0, 0, 0, 0, 0, 0], "Ir from the precursor alone, if its residues can form solids, and its carbon graphite, with no barrier": [0, 0, 0.024, 0.55, 4.5, 26, 120], "C left in broken ligands by its first dose": [14, 14, 12, 8.1, 7.8, 7.7, 7.5], "at_275_°C_where_the_cycles_give_no_growth": {"left_on_each_nm2": {"C2*": 3.2, "N*": 1.6, "H*": 0.24, "CHC*": 0.22}, "most_limiting_step": "NHNH* → NHN* + H*, in the dose and purge of N2H4. Its barrier on the bare face is 1.18 eV. Made ten times faster both ways, it raises the growth a few cycles later from 0.11 to 0.26, the most of 49 tried that pile up no residue. Over the last 20 of 200 more cycles the mean growth is 0.26 with that haste, and 0.11 without."}}, "r²SCAN+rVV10": {"outcomes": {"50 to 250 °C": "no growth of Ir, with solid C favoured", "275 to 350 °C": "self-limited growth, with solid C favoured", "375 to 650 °C": "self-limited growth"}, "°C": [100, 150, 200, 250, 300, 350, 400], "Ir in a cycle": [0, 0, 0.022, 0.11, 0.31, 0.78, 0.98], "Ir from the precursor alone, with no sink for its carbon": [0, 0, 0, 0, 0, 0, 0], "Ir from the precursor alone, if its residues can form solids, and its carbon graphite, with no barrier": [0, 0, 0.011, 0.15, 1.6, 13, 79], "C left in broken ligands by its first dose": [12, 14, 14, 12, 9.7, 11, 11], "at_250_°C_where_the_cycles_give_no_growth": {"left_on_each_nm2": {"H*": 5.5, "C2*": 2.8, "N*": 2.1, "CHC*": 1.3}, "most_limiting_step": "NHNH* → NHN* + H*, in the dose and purge of N2H4. Its barrier on the bare face is 1.19 eV. Made ten times faster both ways, it raises the growth a few cycles later from 0.11 to 0.18, the most of 47 tried that pile up no residue. Over the last 20 of 200 more cycles the mean growth is 0.18 with that haste, and 0.11 without."}}, "optB88-vdW": {"outcomes": {"50 to 225 °C": "no growth of Ir, with solid C favoured", "250 to 300 °C": "self-limited growth, with solid C favoured", "325 to 650 °C": "self-limited growth"}, "°C": [100, 150, 200, 250, 300, 350, 400], "Ir in a cycle": [0, 0, 0.046, 0.17, 0.61, 0.87, 0.83], "Ir from the precursor alone, with no sink for its carbon": [0, 0, 0, 0, 0, 0, 0], "Ir from the precursor alone, if its residues can form solids, and its carbon graphite, with no barrier": [0, 0.0056, 0.042, 0.84, 7.5, 50, 230], "C left in broken ligands by its first dose": [14, 14, 12, 8.3, 8.0, 7.7, 7.4], "at_225_°C_where_the_cycles_give_no_growth": {"left_on_each_nm2": {"C2*": 2.0, "CHC*": 1.5, "N*": 1.3, "H*": 0.52}, "most_limiting_step": "NHNH* → NHN* + H*, in the dose and purge of N2H4. Its barrier on the bare face is 1.23 eV. Made ten times faster both ways, it raises the growth a few cycles later from 0.1 to 0.18, the most of 49 tried that pile up no residue. Over the last 20 of 200 more cycles the mean growth is 0.18 with that haste, and 0.1 without."}}, "RPBE": {"outcomes": {"50 to 650 °C": "no growth of Ir"}, "°C": [100, 150, 200, 250, 300, 350, 400], "Ir in a cycle": [0, 0, 0, 0, 0, 0, 0], "Ir from the precursor alone, with no sink for its carbon": [0, 0, 0, 0, 0, 0, 0], "Ir from the precursor alone, if its residues can form solids, and its carbon graphite, with no barrier": [0, 0, 0, 0, 0, 0, 0], "C left in broken ligands by its first dose": [0, 0, 0, 0, 0, 0, 0], "at_400_°C_where_the_cycles_give_no_growth": {"left_on_each_nm2": {"N*": 1.9}}}, "rev-vdW-DF2, if every adsorbate crowds every other": {"50 to 150 °C": "no growth of Ir, with solid C favoured", "175 to 200 °C": "self-limited growth, with solid C favoured", "225 to 650 °C": "self-limited growth"}}, "one_simulated_cycle": {"about": "Cycle 3 of rev-vdW-DF2's simulation at 375 °C, on each nm². Only the largest amounts are given.", "doses": [{"dose": "Ir(acac)3", "gases_given_off_less_taken_up": {"H2(g)": 7.9, "CO(g)": 4.6, "Ir(acac)3(g)": -0.76, "HCN(g)": 0.11, "N2(g)": 0.066}, "left_after_its_purge": {"C2*": 3.8, "N*": 0.93}}, {"dose": "N2H4", "gases_given_off_less_taken_up": {"H2(g)": 12000000, "N2H4(g)": -6200000, "N2(g)": 6200000, "NH3(g)": 2700, "NHNH(g)": 230, "HCN(g)": 6.0, "CH4(g)": 0.28}, "left_after_its_purge": {"N*": 1.1, "C*": 0.54, "C2*": 0.12}}]}, "simulated_window_up_to_400_°C": {"rev-vdW-DF2": "325 to 400 °C", "r²SCAN+rVV10": "375 to 400 °C", "optB88-vdW": "325 to 400 °C", "RPBE": "none", "agreement": "The functionals disagree on whether there is one.", "rev-vdW-DF2, if every adsorbate crowds every other": "225 to 400 °C", "what the precursor's own deposition leaves of each window if its carbon can also become graphite with no barrier": {"rev-vdW-DF2": "none", "r²SCAN+rVV10": "none", "optB88-vdW": "none"}, "caveat": "Within rev-vdW-DF2's window, a long dose of the precursor by itself favours solid C. It might go on decomposing on that solid, which the model can't show, so a real window may end far lower.", "solids_within_a_cycle": "At 375 °C rev-vdW-DF2 favours solid C after Ir(acac)3, by 0.63 eV an atom. The model keeps such atoms on top, for another dose to remove, so a real film may be less pure, or that solid.", "self-limited growth, without the window's other conditions": {"rev-vdW-DF2": "300 to 400 °C", "r²SCAN+rVV10": "275 to 400 °C", "optB88-vdW": "250 to 400 °C", "RPBE": "none"}}}